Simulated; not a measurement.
{"formula": "C24H20Cl2O2", "space_group": "P-1", "property": "relaxed structure and formation energy", "method": {"name": "r²SCAN+rVV10", "program": "dft", "known_error": "On molecular and organic crystals with hydrogen in our tests, none with a Hubbard U, it put 14 formation energies 0.1 eV per atom below their measured enthalpies, and made volumes 5% too small, on average. Its competing phases and elements may have used any of our builds. Put on one zero, their energies agreed within 0.13 meV per atom in nine of ten, but about one magnetic run in fifty ended in another state."}, "notes": ["The hull is built from a list of measured and predicted phases of these elements, in the same method. Most of those were relaxed by a learned potential and then loosely by DFT, which in a few left the potential's cell as it was.", "The formation energy leaves out zero-point energy, which matters with so much hydrogen.", "The cohesive energy is relative to free atoms, and not to free molecules.", "An organic compound can lie far above the hull and still keep, since its bonds change only over high barriers.", "The groups are judged by their atoms' distances, and leave out bonds to metals.", "A label such as C1 counts that element's sites, in the structure's order.", "The formation energy is relative to graphite, H₂ molecules, O₂ molecules and Cl₂ molecules.", "Our list of phases has no other structure of this formula, so none was compared.", "In a crystal of molecules, the gap in r²SCAN+rVV10 was typically 35 to 45% narrower than by G₀W₀ in our tests."], "structure": {"cell": {"a": 5.885, "b": 7.557, "c": 10.866, "alpha": 82.62, "beta": 75.42, "gamma": 82.93}, "sites": [["C", "2i", 0.0515, 0.3282, 0.3353], ["C", "2i", 0.0151, 0.7662, 0.4408], ["C", "2i", 0.1215, 0.3175, 0.4487], ["C", "2i", 0.1022, 0.3238, 0.0239], ["C", "2i", 0.1145, 0.6132, 0.9001], ["C", "2i", 0.1541, 0.744, 0.6679], ["C", "2i", 0.2086, 0.1354, 0.0481], ["C", "2i", 0.2196, 0.4394, 0.9228], ["C", "2i", 0.2364, 0.7323, 0.7873], ["C", "2i", 0.2205, 0.84, 0.4411], ["C", "2i", 0.2876, 0.8283, 0.5553], ["C", "2i", 0.4574, 0.3763, 0.8438], ["H", "2i", 0.1011, 0.062, 0.1307], ["H", "2i", 0.1575, 0.3924, 0.2488], ["H", "2i", 0.2267, 0.0598, 0.966], ["H", "2i", 0.2791, 0.3746, 0.4527], ["H", "2i", 0.3225, 0.9074, 0.3543], ["H", "2i", 0.384, 0.134, 0.0649], ["H", "2i", 0.4452, 0.8845, 0.5602], ["H", "2i", 0.4042, 0.612, 0.1073], ["H", "2i", 0.4674, 0.2355, 0.8285], ["H", "2i", 0.5009, 0.4531, 0.7502], ["O", "2i", 0.4025, 0.8117, 0.792], ["Cl", "2i", 0.0742, 0.2233, 0.7002]], "relaxed_in": "r²SCAN+rVV10", "before_relaxation": {"source": "a measured one from the Crystallography Open Database", "space_group": "P-1", "cell": {"a": 6.012, "b": 8.146, "c": 10.83, "alpha": 80.76, "beta": 76.01, "gamma": 82.12}, "sites": [["C", "2i", 0.0319, 0.3264, 0.3414], ["C", "2i", 0.0392, 0.773, 0.4354], ["C", "2i", 0.0937, 0.3124, 0.4577], ["C", "2i", 0.1022, 0.3337, 0.0195], ["C", "2i", 0.1098, 0.6125, 0.9036], ["C", "2i", 0.1581, 0.7456, 0.6688], ["C", "2i", 0.2069, 0.1557, 0.0413], ["C", "2i", 0.2138, 0.4489, 0.9217], ["C", "2i", 0.2261, 0.7327, 0.7939], ["C", "2i", 0.2294, 0.8463, 0.4425], ["C", "2i", 0.2871, 0.8318, 0.5594], ["C", "2i", 0.4462, 0.3972, 0.8391], ["H", "2i", 0.108, 0.083, 0.099], ["H", "2i", 0.121, 0.377, 0.271], ["H", "2i", 0.223, 0.108, 0.964], ["H", "2i", 0.234, 0.358, 0.466], ["H", "2i", 0.319, 0.905, 0.372], ["H", "2i", 0.334, 0.154, 0.072], ["H", "2i", 0.43, 0.872, 0.574], ["H", "2i", 0.437, 0.628, 0.11], ["H", "2i", 0.451, 0.291, 0.819], ["H", "2i", 0.481, 0.472, 0.764], ["O", "2i", 0.3764, 0.8121, 0.8044], ["Cl", "2i", 0.0365, 0.2113, 0.7108]]}}, "values": {"formation_energy_eV_per_atom": -0.111, "energy_above_hull_meV_per_atom": 184, "cohesive_energy_eV_per_atom": 5.11, "band_gap_eV": 2.61, "gap_is_direct": false, "least_direct_gap_eV": 2.82, "density_g_per_cm3": 1.48, "volume_Å3_per_atom": 9.62, "magnetic_order": "none", "covalent_groups_of_non_metals_per_formula_unit": {"C24H20Cl2O2": 1}, "dimensions_of_bonding": 0, "is_polar": false, "nearest_neighbours_Å": {"C–H": 1.08, "C–O": 1.22, "C–C": 1.38, "C–Cl": 1.73}, "neighbours": {"C1, C3, C10 and C11": "1 H at 1.08 Å and 2 C at 1.38 to 1.40 Å (C–C–C 118 to 121°)", "C2": "2 C at 1.39 Å (122° apart) and 1 Cl at 1.73 Å", "C4, C5, C6 and C8": "3 C at 1.40 to 1.50 Å", "C7 and C12": "3 H at 1.09 to 1.10 Å and 1 C at 1.50 Å", "C9": "1 O at 1.22 Å and 2 C at 1.48 and 1.50 Å", "H1, H2, H3, H4, H5, H6, H7, H8, H9 and H10": "1 C at 1.08 to 1.10 Å", "O": "1 C at 1.22 Å", "Cl": "1 C at 1.73 Å"}, "lowest_mixture_of_other_formulas": [{"formula": "C", "share_of_atoms": 0.427}, {"formula": "CH4", "space_group": "I-43m", "share_of_atoms": 0.365, "formation_energy_eV_per_atom": -0.258, "structure_is_from": "the Materials Project"}, {"formula": "(H3O)Cl", "space_group": "R3m", "share_of_atoms": 0.208, "formation_energy_eV_per_atom": -0.969, "structure_is_from": "the Materials Project"}], "energy_above_that_mixture_meV_per_atom": 184}, "measured": ["Measured at 293 K: a = 6.012 Å, b = 8.146 Å, c = 10.830 Å, α = 80.76°, β = 76.01° and γ = 82.12° (Ferguson et al., Acta Crystallographica C, 1993; COD 2001733). The relaxed volume is 8.6% smaller. In the measured cell, the relaxed fractional coordinates put every atom but H within 0.26 Å of its measured place, and every H within 0.45 Å. A measured place of H is often rough, above all where it was found with X-rays, which hardly see H and put it too near the atom that it is bonded to.", "Measured: volume 10.53 Å³/atom (293 K, diffraction)."], "notes_on_the_results": {"notes": ["DFT reaches this structure both by itself and after a learned potential has taken the relaxation's first steps. No distortion of lower symmetry was looked for, except any that an order of spins or orbitals brings, so the crystal may be unstable against one.", "Its volume ends 9% smaller and its cell's b ends 7% shorter than in the measured structure from which it began. The calculation leaves out thermal and zero-point expansion.", "The strongest bonds, judged by their lengths, form separate C₂₄H₂₀O₂Cl₂ groups, and the shortest contact between those is H–H at 2.11 Å. Between atoms other than H it is C–C at 3.15 Å.", "No moments survive from a start with parallel spins.", "The band gap is indirect, from a point near k = (0.01, 0.1, 0.18) to the zone-boundary point k = (0.5, 0, 0). The least direct gap lies at a point near k = (0.43, 0.22, 0.13). Here k is in the reciprocal axes of the conventional cell."]}, "run_times": {"relaxation_and_ground_state": ["The learned potential PET-MAD, first guess at the structure, which DFT may not use (48 atoms): 42 s on 4 vCPUs (AMD EPYC).", "r²SCAN+rVV10 single point, 2 runs (48 atoms, 24 k-points, spin-polarised): 11 to 14 s each on 16 vCPUs (AMD EPYC).", "r²SCAN+rVV10 relaxation, 5 runs (48 atoms): from 8 s (24 k-points, 2 steps) to 38 s (24 k-points, 15 steps) on 16 vCPUs (AMD EPYC), summing to 1.8 min.", "r²SCAN+rVV10 single point with band energies, 3 runs (48 atoms, 24 k-points): from 7 s (bands at 15 k-points) to 17 s (bands at 68 k-points) on 16 vCPUs (AMD EPYC), summing to 39 s.", "Together these used 49 vCPU-minutes."]}}